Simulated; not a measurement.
{"formula": "CdCoSnO4", "space_group": "Imma", "property": "band gap", "method": {"name": "HSE06, without phonons or spin–orbit coupling, but for the values that name the coupling", "program": "dft", "known_error": "In our tests on 44 magnetic insulators of 3d metals, HSE06 missed the measured gap, mostly an edge of absorption, by 0.7 eV on average, and was usually too wide."}, "notes": ["Whether the gap is direct is judged in the zone of the magnetic cell, which is twice as large as the crystal's primitive cell and folds its bands.", "That is with the moments along c, and is only an estimate, since a magnet's band edges may be other states in the two methods.", "The remaining notes are on the crystal's structure and ground state.", "r²SCAN+U can choose the wrong magnetic order, or give one to a crystal that really has none."], "structure": {"cell": {"a": 6.206, "b": 6.37, "c": 9.064}, "sites": [["Cd", "4e", 0, 0.25, 0.6405], ["Co", "4c", 0.25, 0.25, 0.25], ["Sn", "4a", 0, 0, 0], ["O", "8h", 0, 0.0301, 0.2243], ["O", "8i", 0.2206, 0.25, 0.0069]], "relaxed_in": "r²SCAN+U (U = 2.3 eV on Co)", "starting_structure": "a calculated one from the Alexandria database"}, "values": {"band_gap_eV": 1.85, "gap_type": "indirect", "least_direct_gap_eV": 1.88, "band_gap_with_spin_orbit_eV": 1.85, "sizes_of_the_largest_moments_within_atomic_spheres_μB": {"Co": 2.63}}, "ground_state": {"method": "r²SCAN+U", "program": "dft", "energy_above_hull_meV_per_atom": 0, "band_gap_eV": 0.97, "band_gap_with_spin_orbit_eV": 0.97, "magnetic_order": "antiferromagnetic"}, "notes_on_the_results": {"notes": ["Spin–orbit coupling doesn't change the gap in r²SCAN+U on this structure, and so is taken not to change HSE06's."]}, "run_times": {"this_property": ["HSE06 single point with band energies (28 atoms, 24 k-points, bands at 5 k-points, spin-polarised): 64 s on 16 vCPUs (AMD EPYC)."]}}